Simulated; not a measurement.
{"material": "AgZn on β-Ga₂O₃(001)", "family": "contacts to zinc oxide and gallium oxide", "design": {"semiconductor": "beta-Ga2O3", "face": "(001)", "contact": "AgZn"}, "name": "AgZn on β-Ga₂O₃(001)", "semiconductor": "beta-Ga2O3", "semiconductor_face": "(001)", "contact": "AgZn", "contact_structure": "relaxed from COD 9008800", "contact_space_group": "Pm-3m", "spin": "none, so any magnetic order is left out", "terminating_element": null, "segregated_element": null, "method": "Periodic cells of alternating semiconductor and contact, each with two interfaces and its own orientation of the contact, which takes the strain. The learned potential PET-MAD chose each cell's endings and arrangement. The DFT code then relaxed all but the semiconductor's middle in r²SCAN (PAW, 480 eV). A barrier joins r²SCAN's Fermi level to the bulk's HSE06 band edges through the electrostatic potential in that middle. It and the interface energy are means of the cell's two interfaces. The interface energy is against the bulk semiconductor and the strained contact, whose strain energy is the learned potential's, at the chemical potentials given, which are in the middle of any range that is left free, and against the pure element for any added atoms. That with no reservoir has each cell at the potentials that favour it least, of those that the two crystals allow. A relaxation has settled once its forces are under 0.12 eV/Å and the next step promises under 0.03 eV, or once they are under 0.35 eV/Å and two steps have gained under 0.03 eV.", "check_against_measurements": {"summary": "This method failed its comparison with measurements on such contacts. Against published electron barriers of 28 contacts on ZnO and β-Ga₂O₃, it was 0.57 eV off (root mean square), and 0.28 eV too low on average. The difference between two contacts was 0.75 eV off, which is worse than the 0.25 eV of predicting none, as it makes barriers vary with the metal far more than measured ones do. Compounds and interface energies are unchecked. That comparison came before the search was made to favour stoichiometric faces, and a rerun of most of its cases was still worse than predicting none. The calculated gaps of ZnO and β-Ga₂O₃ are only 2.50 and 4.19 eV, against a measured 3.35 (as quoted in Allen's thesis, University of Canterbury, 2008) and 4.88 (as quoted by Mock et al., Physical Review B 96, 245205, 2017), so hole barriers are probably too low. So these values are this method's, and aren't known to be a real contact's.", "properties": {}}, "notes": ["every interface is clean and at 0 K; the search lets the outer 3 to 4 Å of each crystal mix, which for a reactive metal can take up most or all of the contact, as that may be only 11 Å thick", "the search is short and can miss the lowest arrangement, and the barriers have no image lowering or band bending", "the k-mesh is shifted to leave out the zone's centre, so states at a band's very edge aren't sampled; a negative barrier means that the Fermi level lies in the band, and its size is rough", "in choosing the cells, any more or less O than a stoichiometric face has was priced at whichever end of the semiconductor's range of chemical potentials favours it least"], "caution": "Some of these results are doubtful; see the notes after them.", "electron_barrier_eV": 0.82, "hole_barrier_eV": 3.37, "hse06_band_gap_eV": 4.19, "interface_energy_J_per_m2": 0.95, "interface_energy_with_no_reservoir_J_per_m2": 1.21, "values_are": "means over the cells", "cells_without_a_result": 0, "barrier_standard_error_eV": 0.14, "barrier_standard_error_is": "from the 0.27 eV by which such a contact's cells usually scatter", "chemical_potentials_against_the_elements_eV": {"Ga": -2.61, "O": -1.74, "Ag": -0.03, "Zn": -0.03}, "cells": [{"contact_face": "(100)", "contact_strains_percent": [-2.4, -3.3], "area_angstrom2": 74.5, "formula": "Ag32Ga64O96Zn40", "electron_barrier_eV": 0.66, "hole_barrier_eV": 3.53, "interface_energy_J_per_m2": 1.24, "k_mesh": [4, 2, 1], "largest_force_eV_per_angstrom": 0.063, "relaxation_settled": true, "thickest_mixed_layer_angstrom": 0.0, "contact_atoms": 72, "contact_atoms_over_3.6_angstrom_from_the_semiconductors": 40, "structure_from_the_learned_potential": {"lattice_angstrom": [[-6.077, 0.0, 0.0], [0.0, -12.256, 0.0], [-0.019, 3.063, 37.619]], "species": ["Ag", "Ag", "Ag", "Ag", "Ag", "Ag", "Ag", "Ag", "Zn", "Zn", "Zn", "Zn", "Zn", "Zn", "Zn", "Zn", "O", "O", "O", "O", "Ga", "Ga", "Ga", "Ga", "O", "O", "O", "O", "Ga", "Ga", "Ga", "Ga", "O", "O", "O", "O", "O", "O", "O", "O", "Ga", "Ga", "Ga", "Ga", "O", "O", "O", "O", "Ga", "Ga", "Ga", "Ga", "O", "O", "O", "O", "O", "O", "O", "O", "Ga", "Ga", "Ga", "Ga", "O", "O", "O", "O", "Ga", "Ga", "Ga", "Ga", "O", "O", "O", "O", "O", "O", "O", "O", "Ga", "Ga", "Ga", "Ga", "O", "O", "O", "O", "Ga", "Ga", "Ga", "Ga", "O", "O", "O", "O", "O", "O", "O", "O", "Ga", "Ga", "Ga", "Ga", "O", "O", "O", "O", "Ga", "Ga", "Ga", "Ga", "O", "O", "O", "O", "O", "O", "O", "O", "Ga", "Ga", "Ga", "Ga", "O", "O", "O", "O", "Ga", "Ga", "Ga", "Ga", "O", "O", "O", "O", "O", "O", "O", "O", "Ga", "Ga", "Ga", "Ga", "O", "O", "O", "O", "Ga", "Ga", "Ga", "Ga", "O", "O", "O", "O", "O", "O", "O", "O", "Ga", "Ga", "Ga", "Ga", "O", "O", "O", "O", "Ga", "Ga", "Ga", "Ga", "O", "O", "O", "O", "Zn", "Zn", "Zn", "Zn", "Zn", "Zn", "Zn", "Zn", "Ag", "Ag", "Ag", "Ag", "Ag", "Ag", "Ag", "Ag", "Zn", "Zn", "Zn", "Zn", "Zn", "Zn", "Zn", "Zn", "Ag", "Ag", "Ag", "Ag", "Ag", "Ag", "Ag", "Ag", "Zn", "Zn", "Zn", "Zn", "Zn", "Zn", "Zn", "Zn", "Ag", "Ag", "Ag", "Ag", "Ag", "Ag", "Ag", "Ag", "Zn", "Zn", "Zn", "Zn", "Zn", "Zn", "Zn", "Zn"], "cartesian_positions_angstrom": [[-3.822, -5.993, -13.972], [-0.783, -5.993, -13.972], [-0.734, -12.122, -13.972], [-3.772, -12.122, -13.972], [-0.648, -2.968, -13.556], [-3.686, -2.966, -13.553], [-3.911, -9.093, -13.547], [-0.872, -9.092, -13.547], [-2.19, -4.647, -12.125], [-5.228, -4.647, -12.125], [-5.399, -10.779, -12.126], [-2.361, -10.779, -12.126], [-5.194, -1.268, -12.118], [-2.152, -1.268, -12.117], [-5.44, -7.393, -12.116], [-2.402, -7.393, -12.116], [-2.857, -5.954, -10.74], [-5.894, -5.954, -10.739], [-1.702, -12.082, -10.738], [-4.741, -12.083, -10.737], [-1.458, -8.786, -10.276], [-4.497, -8.786, -10.276], [-3.096, -2.657, -10.273], [-0.058, -2.657, -10.273], [-3.009, -9.923, -10.05], [-6.048, -9.923, -10.049], [-4.585, -3.795, -10.049], [-1.547, -3.794, -10.05], [-0.108, -11.798, -9.457], [-1.416, -5.67, -9.456], [-4.453, -5.67, -9.455], [-3.146, -11.798, -9.458], [-1.446, -7.565, -8.832], [-4.486, -7.566, -8.833], [-3.114, -1.437, -8.83], [-0.075, -1.438, -8.83], [-1.562, -11.628, -8.121], [-4.6, -11.628, -8.122], [-6.036, -5.499, -8.124], [-2.996, -5.499, -8.123], [-6.051, -7.425, -7.415], [-3.014, -7.425, -7.416], [-1.546, -1.296, -7.415], [-4.584, -1.297, -7.414], [-6.07, -9.336, -7.173], [-3.032, -9.336, -7.172], [-1.527, -3.208, -7.173], [-4.565, -3.208, -7.172], [-3.044, -4.169, -6.793], [-1.515, -10.297, -6.793], [-0.006, -4.17, -6.794], [-4.553, -10.298, -6.794], [-4.541, -7.058, -6.276], [-3.055, -0.93, -6.276], [-1.504, -7.058, -6.276], [-0.017, -0.93, -6.275], [-4.557, -10.772, -5.04], [-3.04, -4.644, -5.039], [-1.518, -10.773, -5.039], [-0.002, -4.644, -5.039], [-4.557, -7.505, -4.484], [-3.038, -1.377, -4.484], [-1.519, -7.505, -4.484], [0.0, -1.377, -4.484], [-4.557, -2.371, -4.196], [-3.038, -8.498, -4.196], [-1.519, -2.371, -4.196], [0.0, -8.498, -4.196], [-4.557, -4.28, -3.866], [-3.038, -10.408, -3.866], [-1.519, -4.28, -3.866], [0.0, -10.408, -3.866], [-4.557, -6.171, -3.178], [-3.038, -0.043, -3.178], [-1.519, -6.171, -3.178], [0.0, -0.043, -3.178], [-4.557, -10.242, -2.462], [-3.038, -4.115, -2.462], [-1.519, -10.242, -2.462], [0.0, -4.115, -2.462], [-4.557, -12.133, -1.775], [-3.038, -6.005, -1.775], [-1.519, -12.133, -1.775], [0.0, -6.005, -1.775], [-4.557, -1.787, -1.445], [-3.038, -7.915, -1.445], [-1.519, -1.787, -1.445], [0.0, -7.915, -1.445], [-4.557, -8.908, -1.156], [-3.038, -2.78, -1.156], [-1.519, -8.908, -1.156], [0.0, -2.78, -1.156], [-4.557, -5.652, -0.616], [-3.038, -11.78, -0.616], [-1.519, -5.652, -0.616], [0.0, -11.78, -0.616], [-4.557, -9.376, 0.616], [-3.038, -3.248, 0.616], [-1.519, -9.376, 0.616], [0.0, -3.248, 0.616], [-4.557, -6.119, 1.156], [-3.038, -12.247, 1.156], [-1.519, -6.119, 1.156], [0.0, -12.247, 1.156], [-4.557, -0.985, 1.445], [-3.038, -7.113, 1.445], [-1.519, -0.985, 1.445], [0.0, -7.113, 1.445], [-4.557, -2.894, 1.775], [-3.038, -9.022, 1.775], [-1.519, -2.894, 1.775], [0.0, -9.022, 1.775], [-4.557, -4.785, 2.462], [-3.038, -10.913, 2.462], [-1.519, -4.785, 2.462], [0.0, -10.913, 2.462], [-4.557, -8.857, 3.178], [-3.038, -2.729, 3.178], [-1.519, -8.857, 3.178], [0.0, -2.729, 3.178], [-4.557, -10.747, 3.866], [-3.038, -4.619, 3.866], [-1.519, -10.747, 3.866], [0.0, -4.619, 3.866], [-4.557, -0.401, 4.196], [-3.038, -6.529, 4.196], [-1.519, -0.401, 4.196], [0.0, -6.529, 4.196], [-4.557, -7.522, 4.484], [-3.038, -1.394, 4.484], [-1.519, -7.522, 4.484], [0.0, -1.394, 4.484], [-4.556, -4.255, 5.04], [-3.039, -10.381, 5.039], [-1.518, -4.255, 5.04], [-0.001, -10.381, 5.039], [-4.542, -7.966, 6.278], [-3.055, -1.843, 6.275], [-1.503, -7.965, 6.278], [-0.016, -1.843, 6.275], [-0.004, -10.856, 6.793], [-1.513, -4.731, 6.794], [-3.042, -10.856, 6.793], [-4.552, -4.731, 6.794], [-4.563, -11.819, 7.168], [-1.525, -11.819, 7.168], [-6.069, -5.69, 7.178], [-3.031, -5.69, 7.177], [-1.545, -1.474, 7.413], [-4.583, -1.474, 7.413], [-3.014, -7.602, 7.418], [-6.052, -7.602, 7.418], [-6.036, -9.525, 8.121], [-2.997, -9.525, 8.121], [-1.56, -3.4, 8.122], [-4.6, -3.4, 8.121], [-3.112, -1.333, 8.827], [-0.074, -1.333, 8.827], [-1.446, -7.461, 8.836], [-4.484, -7.46, 8.837], [-3.144, -3.227, 9.454], [-0.105, -3.226, 9.455], [-1.416, -9.358, 9.457], [-4.454, -9.358, 9.457], [-4.586, -11.233, 10.042], [-1.548, -11.233, 10.042], [-6.043, -5.101, 10.064], [-3.004, -5.101, 10.064], [-3.096, -0.111, 10.266], [-0.058, -0.111, 10.266], [-1.454, -6.244, 10.282], [-4.492, -6.244, 10.283], [-4.738, -2.938, 10.735], [-1.7, -2.938, 10.734], [-2.862, -9.078, 10.737], [-5.9, -9.078, 10.737], [-5.466, -7.635, 12.116], [-5.2, -1.497, 12.112], [-2.162, -1.497, 12.112], [-2.424, -7.635, 12.116], [-2.383, -4.242, 12.114], [-5.422, -4.242, 12.114], [-2.207, -10.38, 12.127], [-5.245, -10.38, 12.126], [-3.928, -5.932, 13.54], [-0.89, -5.93, 13.543], [-0.666, -12.058, 13.559], [-3.705, -12.058, 13.559], [-0.751, -2.905, 13.969], [-3.789, -2.904, 13.968], [-3.841, -9.034, 13.976], [-0.803, -9.034, 13.977], [-5.351, -4.616, 15.493], [-5.291, -1.19, 15.431], [-5.317, -10.742, 15.507], [-5.375, -7.313, 15.425], [-2.315, -4.616, 15.493], [-2.253, -1.19, 15.431], [-2.279, -10.742, 15.507], [-2.337, -7.313, 15.425], [-3.811, -2.892, 16.956], [-3.791, -12.127, 17.311], [-3.818, -9.011, 16.958], [-3.836, -5.995, 17.308], [-0.773, -2.893, 16.955], [-0.753, -12.128, 17.311], [-0.78, -9.01, 16.958], [-0.798, -5.995, 17.307], [-5.347, -4.273, 18.789], [-5.32, -1.563, 18.833], [-5.32, -10.398, 18.786], [-5.349, -7.686, 18.834], [-2.308, -4.273, 18.789], [-2.281, -1.563, 18.833], [-2.28, -10.398, 18.786], [-2.31, -7.686, 18.834], [-3.816, -2.948, 20.665], [-3.793, -12.089, 20.31], [-3.811, -9.073, 20.665], [-3.837, -5.963, 20.314], [-0.777, -2.947, 20.666], [-0.755, -12.09, 20.312], [-0.772, -9.073, 20.666], [-0.799, -5.962, 20.314], [-5.376, -4.646, 22.196], [-5.313, -1.218, 22.115], [-5.293, -10.774, 22.193], [-5.351, -7.346, 22.12], [-2.337, -4.646, 22.196], [-2.278, -1.218, 22.115], [-2.256, -10.774, 22.193], [-2.312, -7.346, 22.12]]}, "structure_relaxed_in_r2scan": {"lattice_angstrom": [[-6.077, 0.0, 0.0], [0.0, -12.256, 0.0], [-0.016, 3.184, 37.815]], "species": ["Ag", "Ag", "Ag", "Ag", "Ag", "Ag", "Ag", "Ag", "Zn", "Zn", "Zn", "Zn", "Zn", "Zn", "Zn", "Zn", "O", "O", "O", "O", "Ga", "Ga", "Ga", "Ga", "O", "O", "O", "O", "Ga", "Ga", "Ga", "Ga", "O", "O", "O", "O", "O", "O", "O", "O", "Ga", "Ga", "Ga", "Ga", "O", "O", "O", "O", "Ga", "Ga", "Ga", "Ga", "O", "O", "O", "O", "O", "O", "O", "O", "Ga", "Ga", "Ga", "Ga", "O", "O", "O", "O", "Ga", "Ga", "Ga", "Ga", "O", "O", "O", "O", "O", "O", "O", "O", "Ga", "Ga", "Ga", "Ga", "O", "O", "O", "O", "Ga", "Ga", "Ga", "Ga", "O", "O", "O", "O", "O", "O", "O", "O", "Ga", "Ga", "Ga", "Ga", "O", "O", "O", "O", "Ga", "Ga", "Ga", "Ga", "O", "O", "O", "O", "O", "O", "O", "O", "Ga", "Ga", "Ga", "Ga", "O", "O", "O", "O", "Ga", "Ga", "Ga", "Ga", "O", "O", "O", "O", "O", "O", "O", "O", "Ga", "Ga", "Ga", "Ga", "O", "O", "O", "O", "Ga", "Ga", "Ga", "Ga", "O", "O", "O", "O", "O", "O", "O", "O", "Ga", "Ga", "Ga", "Ga", "O", "O", "O", "O", "Ga", "Ga", "Ga", "Ga", "O", "O", "O", "O", "Zn", "Zn", "Zn", "Zn", "Zn", "Zn", "Zn", "Zn", "Ag", "Ag", "Ag", "Ag", "Ag", "Ag", "Ag", "Ag", "Zn", "Zn", "Zn", "Zn", "Zn", "Zn", "Zn", "Zn", "Ag", "Ag", "Ag", "Ag", "Ag", "Ag", "Ag", "Ag", "Zn", "Zn", "Zn", "Zn", "Zn", "Zn", "Zn", "Zn", "Ag", "Ag", "Ag", "Ag", "Ag", "Ag", "Ag", "Ag", "Zn", "Zn", "Zn", "Zn", "Zn", "Zn", "Zn", "Zn"], "cartesian_positions_angstrom": [[-3.85, -6.16, -14.053], [-0.811, -6.16, -14.053], [-0.71, -12.291, -14.054], [-3.748, -12.291, -14.054], [-0.711, -3.066, -13.721], [-3.75, -3.064, -13.716], [-3.849, -9.194, -13.715], [-0.811, -9.193, -13.714], [-2.345, -4.758, -12.296], [-5.384, -4.758, -12.297], [-5.254, -10.889, -12.296], [-2.215, -10.889, -12.296], [-5.19, -1.362, -12.11], [-2.147, -1.362, -12.109], [-5.448, -7.488, -12.11], [-2.411, -7.488, -12.11], [-2.841, -5.944, -10.745], [-5.88, -5.943, -10.746], [-1.716, -12.072, -10.745], [-4.754, -12.073, -10.745], [-1.52, -8.829, -10.235], [-4.558, -8.829, -10.235], [-3.037, -2.702, -10.234], [0.001, -2.702, -10.233], [-3.067, -9.909, -9.912], [-6.105, -9.909, -9.912], [-4.528, -3.781, -9.909], [-1.49, -3.782, -9.909], [-0.131, -11.789, -9.482], [-1.388, -5.662, -9.482], [-4.426, -5.661, -9.483], [-3.169, -11.789, -9.482], [-1.455, -7.549, -8.807], [-4.493, -7.548, -8.806], [-3.102, -1.421, -8.807], [-0.063, -1.42, -8.806], [-1.562, -11.613, -8.106], [-4.601, -11.614, -8.106], [-6.032, -5.486, -8.105], [-2.995, -5.486, -8.106], [-6.043, -7.39, -7.419], [-3.004, -7.39, -7.419], [-1.553, -1.262, -7.419], [-4.591, -1.262, -7.418], [-6.063, -9.3, -7.105], [-3.025, -9.3, -7.105], [-1.532, -3.171, -7.104], [-4.57, -3.172, -7.104], [-3.05, -4.153, -6.799], [-1.507, -10.28, -6.799], [-0.012, -4.153, -6.799], [-4.546, -10.281, -6.799], [-4.534, -7.033, -6.254], [-3.061, -0.905, -6.253], [-1.496, -7.033, -6.253], [-0.023, -0.905, -6.254], [-4.555, -10.755, -5.027], [-3.04, -4.627, -5.027], [-1.517, -10.755, -5.027], [-0.002, -4.628, -5.027], [-4.557, -7.505, -4.484], [-3.038, -1.377, -4.484], [-1.519, -7.505, -4.484], [0.0, -1.377, -4.484], [-4.557, -2.371, -4.196], [-3.038, -8.498, -4.196], [-1.519, -2.371, -4.196], [0.0, -8.498, -4.196], [-4.557, -4.28, -3.866], [-3.038, -10.408, -3.866], [-1.519, -4.28, -3.866], [0.0, -10.408, -3.866], [-4.557, -6.171, -3.178], [-3.038, -0.043, -3.178], [-1.519, -6.171, -3.178], [0.0, -0.043, -3.178], [-4.557, -10.242, -2.462], [-3.038, -4.115, -2.462], [-1.519, -10.242, -2.462], [0.0, -4.115, -2.462], [-4.557, -12.133, -1.775], [-3.038, -6.005, -1.775], [-1.519, -12.133, -1.775], [0.0, -6.005, -1.775], [-4.557, -1.787, -1.445], [-3.038, -7.915, -1.445], [-1.519, -1.787, -1.445], [0.0, -7.915, -1.445], [-4.557, -8.908, -1.156], [-3.038, -2.78, -1.156], [-1.519, -8.908, -1.156], [0.0, -2.78, -1.156], [-4.557, -5.652, -0.616], [-3.038, -11.78, -0.616], [-1.519, -5.652, -0.616], [0.0, -11.78, -0.616], [-4.557, -9.376, 0.616], [-3.038, -3.248, 0.616], [-1.519, -9.376, 0.616], [0.0, -3.248, 0.616], [-4.557, -6.119, 1.156], [-3.038, -12.247, 1.156], [-1.519, -6.119, 1.156], [0.0, -12.247, 1.156], [-4.557, -0.985, 1.445], [-3.038, -7.113, 1.445], [-1.519, -0.985, 1.445], [0.0, -7.113, 1.445], [-4.557, -2.894, 1.775], [-3.038, -9.022, 1.775], [-1.519, -2.894, 1.775], [0.0, -9.022, 1.775], [-4.557, -4.785, 2.462], [-3.038, -10.913, 2.462], [-1.519, -4.785, 2.462], [0.0, -10.913, 2.462], [-4.557, -8.857, 3.178], [-3.038, -2.729, 3.178], [-1.519, -8.857, 3.178], [0.0, -2.729, 3.178], [-4.557, -10.747, 3.866], [-3.038, -4.619, 3.866], [-1.519, -10.747, 3.866], [0.0, -4.619, 3.866], [-4.557, -0.401, 4.196], [-3.038, -6.529, 4.196], [-1.519, -0.401, 4.196], [0.0, -6.529, 4.196], [-4.557, -7.522, 4.484], [-3.038, -1.394, 4.484], [-1.519, -7.522, 4.484], [0.0, -1.394, 4.484], [-4.556, -4.277, 5.029], [-3.04, -10.402, 5.028], [-1.517, -4.277, 5.029], [-0.002, -10.402, 5.028], [-4.534, -7.992, 6.255], [-3.061, -1.87, 6.252], [-1.496, -7.992, 6.255], [-0.023, -1.87, 6.252], [-0.011, -10.88, 6.798], [-1.508, -4.753, 6.798], [-3.05, -10.88, 6.798], [-4.546, -4.754, 6.798], [-4.57, -11.861, 7.102], [-1.532, -11.861, 7.102], [-6.064, -5.732, 7.112], [-3.026, -5.732, 7.112], [-1.553, -1.514, 7.418], [-4.591, -1.515, 7.419], [-3.004, -7.642, 7.422], [-6.043, -7.642, 7.422], [-6.032, -9.546, 8.105], [-2.994, -9.547, 8.105], [-1.563, -3.422, 8.107], [-4.601, -3.423, 8.108], [-3.103, -1.36, 8.804], [-0.066, -1.359, 8.804], [-1.453, -7.487, 8.813], [-4.491, -7.488, 8.813], [-3.169, -3.248, 9.48], [-0.131, -3.247, 9.48], [-1.388, -9.379, 9.482], [-4.426, -9.379, 9.482], [-4.534, -11.26, 9.912], [-1.496, -11.26, 9.912], [-6.094, -5.127, 9.94], [-3.056, -5.128, 9.94], [-3.044, -0.087, 10.239], [-0.006, -0.086, 10.239], [-1.507, -6.219, 10.252], [-4.546, -6.22, 10.252], [-4.755, -2.962, 10.74], [-1.717, -2.962, 10.74], [-2.842, -9.101, 10.743], [-5.881, -9.102, 10.743], [-5.461, -7.582, 12.115], [-5.2, -1.437, 12.113], [-2.162, -1.437, 12.113], [-2.418, -7.582, 12.116], [-2.248, -4.175, 12.266], [-5.286, -4.175, 12.266], [-2.346, -10.315, 12.282], [-5.384, -10.316, 12.282], [-3.876, -5.879, 13.673], [-0.837, -5.877, 13.677], [-0.716, -12.008, 13.702], [-3.755, -12.007, 13.702], [-0.731, -2.794, 14.031], [-3.769, -2.793, 14.031], [-3.86, -8.926, 14.037], [-0.821, -8.926, 14.037], [-5.35, -4.579, 15.566], [-5.286, -1.123, 15.527], [-5.317, -10.701, 15.584], [-5.382, -7.242, 15.514], [-2.314, -4.579, 15.566], [-2.247, -1.123, 15.527], [-2.278, -10.701, 15.584], [-2.345, -7.242, 15.514], [-3.81, -2.867, 16.99], [-3.778, -12.08, 17.399], [-3.82, -8.98, 16.993], [-3.851, -5.949, 17.396], [-0.771, -2.868, 16.989], [-0.74, -12.08, 17.4], [-0.782, -8.98, 16.992], [-0.813, -5.948, 17.394], [-5.364, -4.223, 18.879], [-5.306, -1.563, 18.9], [-5.305, -10.344, 18.875], [-5.363, -7.682, 18.904], [-2.325, -4.223, 18.879], [-2.267, -1.562, 18.9], [-2.265, -10.345, 18.875], [-2.324, -7.682, 18.904], [-3.823, -2.917, 20.79], [-3.781, -12.084, 20.377], [-3.807, -9.042, 20.789], [-3.85, -5.956, 20.386], [-0.784, -2.915, 20.79], [-0.743, -12.085, 20.38], [-0.769, -9.043, 20.79], [-0.812, -5.956, 20.384], [-5.382, -4.652, 22.26], [-5.321, -1.2, 22.207], [-5.286, -10.78, 22.254], [-5.346, -7.329, 22.211], [-2.343, -4.652, 22.26], [-2.286, -1.2, 22.208], [-2.25, -10.78, 22.254], [-2.307, -7.329, 22.211]]}}, {"contact_face": "(100)", "contact_strains_percent": [0.6, -6.2], "area_angstrom2": 74.5, "formula": "Ag32Ga64O101Zn40", "electron_barrier_eV": 0.85, "hole_barrier_eV": 3.33, "interface_energy_J_per_m2": 0.29, "rough_electron_barriers_at_the_semiconductors_upper_and_lower_faces_from_the_field_in_its_middle_eV": [0.76, 0.95], "k_mesh": [4, 2, 1], "largest_force_eV_per_angstrom": 0.119, "relaxation_settled": true, "thickest_mixed_layer_angstrom": 0.0, "contact_atoms": 72, "contact_atoms_over_3.6_angstrom_from_the_semiconductors": 46, "structure_from_the_learned_potential": {"lattice_angstrom": [[-1.519, 6.128, 0.0], [-12.153, 0.0, 0.0], [3.026, -2.245, 38.54]], "species": ["Ag", "Ag", "Ag", "Ag", "Ag", "Ag", "Ag", "Ag", "Zn", "Zn", "Zn", "Zn", "Zn", "Zn", "Zn", "Zn", "O", "O", "O", "O", "O", "O", "Ga", "Ga", "Ga", "Ga", "O", "O", "O", "O", "Ga", "Ga", "Ga", "Ga", "O", "O", "O", "O", "O", "O", "O", "O", "Ga", "Ga", "Ga", "Ga", "O", "O", "O", "O", "Ga", "Ga", "Ga", "Ga", "O", "O", "O", "O", "O", "O", "O", "O", "Ga", "Ga", "Ga", "Ga", "O", "O", "O", "O", "Ga", "Ga", "Ga", "Ga", "O", "O", "O", "O", "O", "O", "O", "O", "Ga", "Ga", "Ga", "Ga", "O", "O", "O", "O", "Ga", "Ga", "Ga", "Ga", "O", "O", "O", "O", "O", "O", "O", "O", "Ga", "Ga", "Ga", "Ga", "O", "O", "O", "O", "Ga", "Ga", "Ga", "Ga", "O", "O", "O", "O", "O", "O", "O", "O", "Ga", "Ga", "Ga", "Ga", "O", "O", "O", "O", "Ga", "Ga", "Ga", "Ga", "O", "O", "O", "O", "O", "O", "O", "O", "Ga", "Ga", "Ga", "Ga", "O", "O", "O", "O", "Ga", "Ga", "Ga", "Ga", "O", "O", "O", "O", "O", "O", "O", "O", "Ga", "Ga", "Ga", "Ga", "O", "O", "O", "O", "Ga", "Ga", "Ga", "Ga", "O", "O", "O", "O", "O", "O", "O", "Zn", "Zn", "Zn", "Zn", "Zn", "Zn", "Zn", "Zn", "Ag", "Ag", "Ag", "Ag", "Ag", "Ag", "Ag", "Ag", "Zn", "Zn", "Zn", "Zn", "Zn", "Zn", "Zn", "Zn", "Ag", "Ag", "Ag", "Ag", "Ag", "Ag", "Ag", "Ag", "Zn", "Zn", "Zn", "Zn", "Zn", "Zn", "Zn", "Zn", "Ag", "Ag", "Ag", "Ag", "Ag", "Ag", "Ag", "Ag", "Zn", "Zn", "Zn", "Zn", "Zn", "Zn", "Zn", "Zn"], "cartesian_positions_angstrom": [[-3.951, 3.721, -14.362], [-13.328, 4.705, -14.394], [-12.572, 1.422, -14.219], [-9.77, 2.341, -13.951], [-10.479, 5.358, -14.231], [-7.648, 6.073, -14.155], [-3.298, 0.713, -14.213], [-6.968, 3.055, -13.847], [-11.648, 3.663, -12.521], [-7.936, 1.07, -12.457], [-10.781, 0.428, -12.51], [-4.982, 1.754, -12.408], [-2.871, 4.984, -12.238], [-2.035, 1.696, -12.177], [-6.145, 4.996, -12.198], [-8.926, 4.523, -12.121], [-1.43, 3.612, -11.773], [-4.538, 3.832, -11.782], [-4.575, 0.283, -10.818], [-1.529, 0.21, -10.791], [-7.628, 0.11, -10.796], [-10.671, 0.024, -10.676], [-10.531, 3.37, -10.249], [-7.63, 3.388, -10.272], [-1.406, 3.335, -9.929], [-4.543, 3.312, -9.991], [-6.098, 2.336, -10.009], [-2.982, 2.33, -9.931], [-12.05, 2.335, -9.816], [-9.076, 2.27, -9.875], [-6.113, 0.432, -9.551], [-3.053, 0.433, -9.519], [-9.138, 0.392, -9.529], [-12.136, 0.45, -9.513], [-7.562, 4.688, -8.879], [-10.609, 4.662, -8.841], [-4.559, 4.714, -8.83], [-1.558, 4.721, -8.782], [-4.554, 0.636, -8.16], [-1.53, 0.634, -8.135], [-7.57, 0.597, -8.146], [-10.63, 0.594, -8.094], [-9.112, 4.834, -7.438], [-6.101, 4.852, -7.419], [-12.131, 4.872, -7.375], [-3.04, 4.881, -7.369], [-3.046, 2.944, -7.166], [-6.068, 2.928, -7.184], [-12.164, 2.954, -7.117], [-9.106, 2.933, -7.131], [-7.591, 1.935, -6.824], [-10.633, 1.959, -6.808], [-1.525, 1.957, -6.792], [-4.559, 1.942, -6.802], [-1.522, 5.23, -6.253], [-10.613, 5.214, -6.265], [-7.596, 5.208, -6.278], [-4.574, 5.219, -6.271], [-10.638, 1.486, -5.041], [-7.588, 1.49, -5.049], [-4.555, 1.484, -5.043], [-1.527, 1.48, -5.038], [-1.519, 4.751, -4.484], [-10.634, 4.751, -4.484], [-7.596, 4.751, -4.484], [-4.557, 4.751, -4.484], [-12.153, 3.757, -4.196], [-9.115, 3.757, -4.196], [-6.076, 3.757, -4.196], [-3.038, 3.757, -4.196], [-12.153, 1.848, -3.866], [-9.115, 1.848, -3.866], [-6.076, 1.848, -3.866], [-3.038, 1.848, -3.866], [-1.519, 6.085, -3.178], [-10.634, 6.085, -3.178], [-7.596, 6.085, -3.178], [-4.557, 6.085, -3.178], [-10.634, 2.013, -2.462], [-7.596, 2.013, -2.462], [-4.557, 2.013, -2.462], [-1.519, 2.013, -2.462], [-10.634, 0.123, -1.775], [-7.596, 0.123, -1.775], [-4.557, 0.123, -1.775], [-1.519, 0.123, -1.775], [-12.153, 4.341, -1.445], [-9.115, 4.341, -1.445], [-6.076, 4.341, -1.445], [-3.038, 4.341, -1.445], [-10.634, 3.348, -1.156], [-7.596, 3.348, -1.156], [-4.557, 3.348, -1.156], [-1.519, 3.348, -1.156], [-12.153, 0.476, -0.616], [-9.115, 0.476, -0.616], [-6.076, 0.476, -0.616], [-3.038, 0.476, -0.616], [-10.634, 2.88, 0.616], [-7.596, 2.88, 0.616], [-4.557, 2.88, 0.616], [-1.519, 2.88, 0.616], [-12.153, 0.008, 1.156], [-9.115, 0.008, 1.156], [-6.076, 0.008, 1.156], [-3.038, 0.008, 1.156], [-12.153, 5.143, 1.445], [-9.115, 5.143, 1.445], [-6.076, 5.143, 1.445], [-3.038, 5.143, 1.445], [-12.153, 3.233, 1.775], [-9.115, 3.233, 1.775], [-6.076, 3.233, 1.775], [-3.038, 3.233, 1.775], [-12.153, 1.343, 2.462], [-9.115, 1.343, 2.462], [-6.076, 1.343, 2.462], [-3.038, 1.343, 2.462], [-10.634, 3.399, 3.178], [-7.596, 3.399, 3.178], [-4.557, 3.399, 3.178], [-1.519, 3.399, 3.178], [-10.634, 1.509, 3.866], [-7.596, 1.509, 3.866], [-4.557, 1.509, 3.866], [-1.519, 1.509, 3.866], [-12.153, 5.727, 4.196], [-9.115, 5.727, 4.196], [-6.076, 5.727, 4.196], [-3.038, 5.727, 4.196], [-10.634, 4.734, 4.484], [-7.596, 4.734, 4.484], [-4.557, 4.734, 4.484], [-1.519, 4.734, 4.484], [-12.147, 1.876, 5.042], [-9.117, 1.866, 5.044], [-6.08, 1.877, 5.044], [-3.037, 1.864, 5.048], [-10.633, 4.273, 6.265], [-7.586, 4.261, 6.268], [-4.571, 4.264, 6.268], [-1.515, 4.26, 6.258], [-12.152, 1.413, 6.802], [-9.113, 1.413, 6.808], [-6.076, 1.431, 6.812], [-3.037, 1.393, 6.818], [-1.507, 0.4, 7.13], [-4.57, 0.421, 7.146], [-7.592, 0.42, 7.154], [-10.635, 0.428, 7.187], [-12.156, 4.62, 7.382], [-9.104, 4.621, 7.381], [-3.054, 4.607, 7.387], [-6.067, 4.631, 7.428], [-3.038, 2.755, 8.107], [-9.134, 2.751, 8.123], [-12.141, 2.734, 8.146], [-6.091, 2.737, 8.172], [-1.491, 4.762, 8.792], [-10.666, 4.831, 8.821], [-7.587, 4.789, 8.826], [-4.583, 4.798, 8.868], [-10.619, 2.985, 9.521], [-1.528, 2.906, 9.535], [-4.531, 2.941, 9.55], [-7.599, 2.947, 9.586], [-1.584, 1.019, 9.841], [-7.621, 1.045, 9.9], [-4.532, 1.049, 9.912], [-10.693, 1.064, 10.02], [-0.088, 0.005, 9.957], [-9.143, 0.052, 10.063], [-6.073, 0.071, 9.992], [-4.583, 6.085, 10.291], [-3.007, 3.298, 10.705], [-9.12, 3.271, 10.703], [-12.153, 3.177, 10.802], [-6.057, 3.116, 10.87], [-1.581, 5.821, 11.798], [-7.564, 5.739, 11.799], [-10.642, 5.632, 11.84], [-5.917, 4.669, 12.171], [-11.538, 1.637, 12.083], [-12.296, 4.474, 12.316], [-9.063, 4.374, 12.303], [-5.962, 1.753, 12.437], [-2.938, 2.735, 12.498], [-3.466, 5.624, 12.573], [-8.831, 1.132, 12.979], [-10.49, 2.679, 14.15], [-3.903, 0.827, 14.037], [-7.474, 3.112, 14.222], [-4.614, 3.809, 14.302], [-1.096, 1.719, 14.15], [-6.857, 0.056, 14.472], [-1.81, 4.553, 14.496], [-11.252, 5.348, 14.721], [-12.197, 3.311, 16.165], [-11.522, 0.66, 15.958], [-3.653, 5.964, 15.86], [-6.418, 5.113, 15.86], [-9.282, 4.166, 16.039], [-2.839, 2.541, 16.056], [-5.582, 1.862, 15.959], [-8.717, 1.315, 15.988], [-1.84, 4.717, 17.527], [-1.102, 1.499, 17.884], [-3.891, 0.74, 17.813], [-6.724, 0.04, 17.659], [-11.106, 5.423, 17.703], [-4.634, 3.929, 17.452], [-7.426, 3.082, 17.516], [-10.403, 2.322, 17.851], [-12.294, 3.581, 19.368], [-11.41, 0.282, 19.428], [-3.613, 5.574, 19.397], [-6.403, 4.843, 19.333], [-9.17, 4.213, 19.306], [-2.924, 2.89, 19.332], [-5.691, 2.116, 19.293], [-8.483, 1.25, 19.325], [-1.894, 4.622, 21.225], [-1.085, 1.54, 20.941], [-3.903, 0.822, 20.848], [-6.669, 0.077, 20.869], [-11.018, 5.357, 20.959], [-4.685, 3.82, 21.235], [-7.453, 3.057, 21.156], [-10.33, 2.361, 20.958], [-12.174, 3.453, 22.604], [-11.263, 0.408, 22.617], [-3.782, 5.872, 22.73], [-6.474, 5.18, 22.744], [-9.177, 4.402, 22.637], [-2.877, 2.546, 22.77], [-5.628, 1.779, 22.76], [-8.486, 1.087, 22.699]]}, "structure_relaxed_in_r2scan": {"lattice_angstrom": [[-1.519, 6.128, 0.0], [-12.153, 0.0, 0.0], [2.92, -2.287, 38.52]], "species": ["Ag", "Ag", "Ag", "Ag", "Ag", "Ag", "Ag", "Ag", "Zn", "Zn", "Zn", "Zn", "Zn", "Zn", "Zn", "Zn", "O", "O", "O", "O", "O", "O", "Ga", "Ga", "Ga", "Ga", "O", "O", "O", "O", "Ga", "Ga", "Ga", "Ga", "O", "O", "O", "O", "O", "O", "O", "O", "Ga", "Ga", "Ga", "Ga", "O", "O", "O", "O", "Ga", "Ga", "Ga", "Ga", "O", "O", "O", "O", "O", "O", "O", "O", "Ga", "Ga", "Ga", "Ga", "O", "O", "O", "O", "Ga", "Ga", "Ga", "Ga", "O", "O", "O", "O", "O", "O", "O", "O", "Ga", "Ga", "Ga", "Ga", "O", "O", "O", "O", "Ga", "Ga", "Ga", "Ga", "O", "O", "O", "O", "O", "O", "O", "O", "Ga", "Ga", "Ga", "Ga", "O", "O", "O", "O", "Ga", "Ga", "Ga", "Ga", "O", "O", "O", "O", "O", "O", "O", "O", "Ga", "Ga", "Ga", "Ga", "O", "O", "O", "O", "Ga", "Ga", "Ga", "Ga", "O", "O", "O", "O", "O", "O", "O", "O", "Ga", "Ga", "Ga", "Ga", "O", "O", "O", "O", "Ga", "Ga", "Ga", "Ga", "O", "O", "O", "O", "O", "O", "O", "O", "Ga", "Ga", "Ga", "Ga", "O", "O", "O", "O", "Ga", "Ga", "Ga", "Ga", "O", "O", "O", "O", "O", "O", "O", "Zn", "Zn", "Zn", "Zn", "Zn", "Zn", "Zn", "Zn", "Ag", "Ag", "Ag", "Ag", "Ag", "Ag", "Ag", "Ag", "Zn", "Zn", "Zn", "Zn", "Zn", "Zn", "Zn", "Zn", "Ag", "Ag", "Ag", "Ag", "Ag", "Ag", "Ag", "Ag", "Zn", "Zn", "Zn", "Zn", "Zn", "Zn", "Zn", "Zn", "Ag", "Ag", "Ag", "Ag", "Ag", "Ag", "Ag", "Ag", "Zn", "Zn", "Zn", "Zn", "Zn", "Zn", "Zn", "Zn"], "cartesian_positions_angstrom": [[-3.663, 4.067, -14.719], [-13.169, 4.759, -14.568], [-12.544, 1.392, -14.04], [-9.858, 2.306, -14.039], [-10.416, 5.388, -14.31], [-7.605, 6.223, -14.204], [-3.176, 0.704, -14.241], [-7.354, 3.456, -13.348], [-11.7, 3.571, -12.58], [-7.906, 1.102, -12.534], [-10.632, 0.369, -12.512], [-4.915, 2.314, -13.042], [-2.816, 5.068, -12.345], [-2.181, 1.724, -12.108], [-5.911, 5.389, -12.325], [-9.273, 4.619, -11.992], [-1.452, 3.656, -11.782], [-4.518, 3.929, -11.852], [-4.549, 0.122, -10.636], [-1.52, 0.203, -10.765], [-7.639, 0.166, -10.776], [-10.661, 0.048, -10.646], [-10.565, 3.373, -10.206], [-7.641, 3.362, -10.338], [-1.442, 3.354, -9.957], [-4.568, 3.319, -10.093], [-6.105, 2.35, -9.941], [-3.004, 2.319, -9.986], [-12.084, 2.354, -9.784], [-9.097, 2.295, -9.809], [-6.096, 0.43, -9.564], [-3.05, 0.403, -9.494], [-9.14, 0.419, -9.511], [-12.147, 0.456, -9.532], [-7.6, 4.662, -8.87], [-10.63, 4.677, -8.791], [-4.527, 4.658, -8.81], [-1.551, 4.716, -8.766], [-4.543, 0.612, -8.101], [-1.537, 0.627, -8.119], [-7.57, 0.598, -8.13], [-10.646, 0.608, -8.074], [-9.104, 4.835, -7.452], [-6.102, 4.841, -7.442], [-12.133, 4.88, -7.383], [-3.045, 4.864, -7.387], [-3.038, 2.933, -7.13], [-6.072, 2.931, -7.117], [-12.166, 2.96, -7.07], [-9.111, 2.937, -7.072], [-7.594, 1.933, -6.827], [-10.638, 1.963, -6.803], [-1.521, 1.947, -6.794], [-4.558, 1.939, -6.8], [-1.528, 5.225, -6.243], [-10.614, 5.22, -6.247], [-7.595, 5.198, -6.266], [-4.57, 5.201, -6.26], [-10.639, 1.498, -5.021], [-7.59, 1.499, -5.031], [-4.554, 1.497, -5.021], [-1.524, 1.489, -5.021], [-1.519, 4.751, -4.484], [-10.634, 4.751, -4.484], [-7.596, 4.751, -4.484], [-4.557, 4.751, -4.484], [-12.153, 3.757, -4.196], [-9.115, 3.757, -4.196], [-6.076, 3.757, -4.196], [-3.038, 3.757, -4.196], [-12.153, 1.848, -3.866], [-9.115, 1.848, -3.866], [-6.076, 1.848, -3.866], [-3.038, 1.848, -3.866], [-1.519, 6.085, -3.178], [-10.634, 6.085, -3.178], [-7.596, 6.085, -3.178], [-4.557, 6.085, -3.178], [-10.634, 2.013, -2.462], [-7.596, 2.013, -2.462], [-4.557, 2.013, -2.462], [-1.519, 2.013, -2.462], [-10.634, 0.123, -1.775], [-7.596, 0.123, -1.775], [-4.557, 0.123, -1.775], [-1.519, 0.123, -1.775], [-12.153, 4.341, -1.445], [-9.115, 4.341, -1.445], [-6.076, 4.341, -1.445], [-3.038, 4.341, -1.445], [-10.634, 3.348, -1.156], [-7.596, 3.348, -1.156], [-4.557, 3.348, -1.156], [-1.519, 3.348, -1.156], [-12.153, 0.476, -0.616], [-9.115, 0.476, -0.616], [-6.076, 0.476, -0.616], [-3.038, 0.476, -0.616], [-10.634, 2.88, 0.616], [-7.596, 2.88, 0.616], [-4.557, 2.88, 0.616], [-1.519, 2.88, 0.616], [-12.153, 0.008, 1.156], [-9.115, 0.008, 1.156], [-6.076, 0.008, 1.156], [-3.038, 0.008, 1.156], [-12.153, 5.143, 1.445], [-9.115, 5.143, 1.445], [-6.076, 5.143, 1.445], [-3.038, 5.143, 1.445], [-12.153, 3.233, 1.775], [-9.115, 3.233, 1.775], [-6.076, 3.233, 1.775], [-3.038, 3.233, 1.775], [-12.153, 1.343, 2.462], [-9.115, 1.343, 2.462], [-6.076, 1.343, 2.462], [-3.038, 1.343, 2.462], [-10.634, 3.399, 3.178], [-7.596, 3.399, 3.178], [-4.557, 3.399, 3.178], [-1.519, 3.399, 3.178], [-10.634, 1.509, 3.866], [-7.596, 1.509, 3.866], [-4.557, 1.509, 3.866], [-1.519, 1.509, 3.866], [-12.153, 5.727, 4.196], [-9.115, 5.727, 4.196], [-6.076, 5.727, 4.196], [-3.038, 5.727, 4.196], [-10.634, 4.734, 4.484], [-7.596, 4.734, 4.484], [-4.557, 4.734, 4.484], [-1.519, 4.734, 4.484], [-12.148, 1.859, 5.026], [-9.115, 1.85, 5.028], [-6.078, 1.859, 5.03], [-3.035, 1.849, 5.031], [-10.623, 4.264, 6.248], [-7.579, 4.255, 6.252], [-4.562, 4.254, 6.252], [-1.51, 4.251, 6.242], [-12.147, 1.396, 6.8], [-9.108, 1.399, 6.808], [-6.069, 1.416, 6.814], [-3.029, 1.382, 6.818], [-1.503, 0.378, 7.074], [-4.559, 0.399, 7.084], [-7.586, 0.402, 7.108], [-10.629, 0.404, 7.132], [-12.145, 4.598, 7.387], [-9.093, 4.606, 7.394], [-3.045, 4.588, 7.403], [-6.056, 4.615, 7.437], [-3.019, 2.737, 8.09], [-9.122, 2.742, 8.098], [-12.124, 2.724, 8.116], [-6.079, 2.728, 8.15], [-1.481, 4.749, 8.773], [-10.649, 4.823, 8.798], [-7.561, 4.794, 8.805], [-4.555, 4.778, 8.844], [-10.591, 2.973, 9.529], [-1.498, 2.883, 9.543], [-4.508, 2.918, 9.571], [-7.566, 2.937, 9.59], [-1.548, 0.986, 9.772], [-7.594, 1.028, 9.875], [-4.5, 1.017, 9.82], [-10.652, 1.045, 9.97], [-0.045, -0.013, 9.961], [-9.109, 0.029, 10.083], [-6.042, 0.06, 10.018], [-4.549, 6.083, 10.288], [-2.979, 3.228, 10.694], [-9.084, 3.314, 10.653], [-12.127, 3.158, 10.762], [-6.034, 3.095, 10.849], [-1.539, 5.781, 11.776], [-7.508, 5.726, 11.807], [-10.62, 5.595, 11.839], [-5.831, 4.672, 12.149], [-11.479, 1.598, 12.084], [-12.259, 4.43, 12.363], [-9.013, 4.367, 12.309], [-6.075, 1.748, 12.548], [-2.916, 2.863, 12.565], [-3.442, 5.692, 12.614], [-8.937, 1.097, 13.054], [-10.524, 2.834, 14.051], [-3.876, 0.847, 14.005], [-7.58, 3.126, 14.298], [-4.678, 3.796, 14.327], [-1.062, 1.712, 14.125], [-7.032, 0.008, 14.572], [-1.843, 4.548, 14.552], [-11.337, 5.379, 14.858], [-12.16, 3.242, 16.187], [-11.594, 0.694, 16.07], [-3.659, 6.012, 15.891], [-6.418, 5.2, 15.825], [-9.43, 4.069, 16.19], [-2.837, 2.495, 16.047], [-5.519, 1.777, 15.918], [-8.875, 1.364, 16.108], [-1.856, 4.651, 17.484], [-1.175, 1.592, 17.979], [-3.898, 0.758, 17.862], [-6.784, 0.047, 17.584], [-11.202, 5.419, 17.756], [-4.608, 3.94, 17.359], [-7.316, 3.11, 17.296], [-10.554, 2.243, 18.038], [-12.429, 3.663, 19.509], [-11.632, 0.168, 19.503], [-3.594, 5.57, 19.386], [-6.416, 4.798, 19.238], [-9.066, 4.128, 19.167], [-3.026, 2.951, 19.397], [-5.736, 2.179, 19.269], [-8.349, 1.47, 19.221], [-2.133, 4.582, 21.41], [-1.138, 1.6, 20.988], [-3.949, 0.8, 20.793], [-6.653, 0.059, 20.744], [-10.9, 5.55, 20.582], [-4.813, 3.894, 21.31], [-7.492, 3.118, 21.24], [-10.341, 2.337, 20.909], [-12.004, 3.808, 22.329], [-11.156, 0.284, 22.468], [-3.938, 6.043, 22.822], [-6.543, 5.293, 22.798], [-9.357, 4.488, 22.468], [-3.09, 2.434, 22.831], [-5.666, 1.735, 22.767], [-8.531, 1.008, 22.579]]}}, {"contact_face": "(110)", "contact_strains_percent": [2.6, -2.4], "area_angstrom2": 55.9, "formula": "Ag21Ga48O72Zn24", "electron_barrier_eV": 0.95, "hole_barrier_eV": 3.24, "interface_energy_J_per_m2": 1.25, "rough_electron_barriers_at_the_semiconductors_upper_and_lower_faces_from_the_field_in_its_middle_eV": [0.6, 1.3], "k_mesh": [4, 4, 1], "largest_force_eV_per_angstrom": 0.072, "relaxation_settled": true, "thickest_mixed_layer_angstrom": 0.0, "contact_atoms": 45, "contact_atoms_over_3.6_angstrom_from_the_semiconductors": 32, "structure_from_the_learned_potential": {"lattice_angstrom": [[4.557, 6.128, 0.0], [-4.557, 6.128, 0.0], [-0.05, -2.931, 35.802]], "species": ["Zn", "Zn", "Zn", "Ag", "Ag", "Zn", "Ag", "Ag", "Ag", "Zn", "Ag", "Zn", "Zn", "Ag", "Zn", "O", "O", "O", "Ga", "Ga", "Ga", "O", "O", "O", "Ga", "Ga", "Ga", "O", "O", "O", "O", "O", "O", "Ga", "Ga", "Ga", "O", "O", "O", "Ga", "Ga", "Ga", "O", "O", "O", "O", "O", "O", "Ga", "Ga", "Ga", "O", "O", "O", "Ga", "Ga", "Ga", "O", "O", "O", "O", "O", "O", "Ga", "Ga", "Ga", "O", "O", "O", "Ga", "Ga", "Ga", "O", "O", "O", "O", "O", "O", "Ga", "Ga", "Ga", "O", "O", "O", "Ga", "Ga", "Ga", "O", "O", "O", "O", "O", "O", "Ga", "Ga", "Ga", "O", "O", "O", "Ga", "Ga", "Ga", "O", "O", "O", "O", "O", "O", "Ga", "Ga", "Ga", "O", "O", "O", "Ga", "Ga", "Ga", "O", "O", "O", "O", "O", "O", "Ga", "Ga", "Ga", "O", "O", "O", "Ga", "Ga", "Ga", "O", "O", "O", "Zn", "Zn", "Zn", "Zn", "Zn", "Ag", "Ag", "Ag", "Ag", "Ag", "Zn", "Zn", "Zn", "Ag", "Zn", "Zn", "Zn", "Zn", "Ag", "Ag", "Ag", "Ag", "Zn", "Zn", "Zn", "Zn", "Ag", "Ag", "Ag", "Ag"], "cartesian_positions_angstrom": [[2.96, 7.62, -14.845], [3.007, 4.657, -14.836], [-1.63, 4.897, -14.523], [0.695, 9.179, -14.628], [-3.928, 6.227, -14.553], [-1.604, 7.742, -14.556], [0.624, 3.18, -14.524], [0.725, 6.162, -14.37], [-1.602, 2.984, -12.728], [3.008, 6.303, -12.572], [2.576, 3.569, -12.497], [-2.985, 7.27, -12.369], [0.095, 7.782, -12.317], [0.666, 10.656, -12.278], [0.152, 4.791, -12.03], [0.011, 6.401, -10.848], [-3.048, 6.305, -10.736], [3.034, 6.313, -10.686], [-1.503, 3.35, -10.203], [1.515, 3.369, -10.141], [-0.019, 9.496, -10.099], [1.515, 8.498, -9.787], [0.014, 2.348, -9.781], [-1.522, 8.473, -9.745], [-1.528, 6.568, -9.507], [-0.01, 0.464, -9.499], [1.54, 6.6, -9.496], [-1.504, 4.702, -8.889], [1.503, 4.717, -8.843], [-0.006, 10.842, -8.819], [0.0, 6.745, -8.137], [-3.032, 6.731, -8.104], [3.034, 6.746, -8.09], [0.004, 4.849, -7.42], [-3.042, 4.857, -7.401], [3.035, 4.866, -7.388], [1.515, 9.079, -7.099], [0.003, 2.948, -7.09], [-1.521, 9.082, -7.084], [-0.003, 8.077, -6.803], [-3.037, 8.076, -6.796], [3.038, 8.089, -6.791], [-1.514, 5.209, -6.275], [0.0, 11.355, -6.256], [1.512, 5.225, -6.262], [3.037, 7.607, -5.027], [-0.0, 7.603, -5.035], [-3.038, 7.602, -5.029], [-1.519, 4.751, -4.484], [0.0, 10.878, -4.484], [1.519, 4.751, -4.484], [-1.519, 9.885, -4.196], [0.0, 3.757, -4.196], [1.519, 9.885, -4.196], [-1.519, 7.976, -3.866], [0.0, 1.848, -3.866], [1.519, 7.976, -3.866], [-1.519, 6.085, -3.178], [0.0, 12.213, -3.178], [1.519, 6.085, -3.178], [3.038, 8.141, -2.462], [0.0, 8.141, -2.462], [-3.038, 8.141, -2.462], [3.038, 6.251, -1.775], [0.0, 6.251, -1.775], [-3.038, 6.251, -1.775], [3.038, 4.341, -1.445], [0.0, 4.341, -1.445], [-3.038, 4.341, -1.445], [-1.519, 3.348, -1.156], [0.0, 9.476, -1.156], [1.519, 3.348, -1.156], [-1.519, 6.604, -0.616], [0.0, 0.476, -0.616], [1.519, 6.604, -0.616], [-1.519, 2.88, 0.616], [0.0, 9.008, 0.616], [1.519, 2.88, 0.616], [-1.519, 6.136, 1.156], [0.0, 0.008, 1.156], [1.519, 6.136, 1.156], [3.038, 5.143, 1.445], [0.0, 5.143, 1.445], [-3.038, 5.143, 1.445], [-1.519, 9.361, 1.775], [0.0, 3.233, 1.775], [1.519, 9.361, 1.775], [-1.519, 7.471, 2.462], [0.0, 1.343, 2.462], [1.519, 7.471, 2.462], [-1.519, 3.399, 3.178], [0.0, 9.527, 3.178], [1.519, 3.399, 3.178], [3.038, 7.636, 3.866], [0.0, 7.636, 3.866], [-3.038, 7.636, 3.866], [3.038, 5.727, 4.196], [0.0, 5.727, 4.196], [-3.038, 5.727, 4.196], [-1.519, 4.734, 4.484], [0.0, 10.861, 4.484], [1.519, 4.734, 4.484], [-1.515, 8.01, 5.043], [-0.004, 1.878, 5.029], [1.52, 8.003, 5.037], [-1.516, 4.261, 6.257], [-0.006, 10.419, 6.281], [1.524, 4.282, 6.27], [-0.002, 1.388, 6.781], [1.519, 7.522, 6.794], [-1.515, 7.554, 6.815], [-3.033, 6.552, 7.094], [-0.001, 6.56, 7.16], [3.036, 6.547, 7.168], [-3.033, 4.657, 7.394], [0.003, 4.641, 7.397], [3.031, 4.628, 7.437], [-0.004, 2.722, 8.091], [1.504, 8.867, 8.11], [-1.508, 8.878, 8.15], [-1.517, 4.805, 8.777], [1.491, 4.766, 8.843], [0.017, 10.916, 8.882], [-1.515, 2.918, 9.359], [0.024, 9.053, 9.535], [1.503, 2.88, 9.547], [-3.013, 7.126, 9.824], [2.986, 7.133, 9.951], [-0.038, 7.189, 10.032], [0.018, 12.238, 10.202], [-1.533, 6.048, 10.216], [1.449, 6.053, 10.223], [-0.081, 3.098, 10.727], [1.627, 9.247, 10.764], [-1.519, 9.379, 10.793], [3.056, 8.09, 11.895], [0.016, 4.683, 11.958], [-2.592, 4.554, 12.032], [2.57, 4.836, 12.174], [-1.088, 8.216, 12.256], [-4.332, 6.255, 12.687], [-1.572, 6.238, 13.892], [0.678, 7.929, 14.228], [-1.349, 3.217, 14.217], [-1.547, 9.639, 14.458], [0.756, 4.922, 14.441], [0.93, 1.795, 14.575], [0.907, 10.762, 14.606], [2.988, 6.456, 14.649], [-1.208, 1.877, 16.732], [-1.28, 4.837, 16.436], [-1.274, 7.745, 16.397], [3.353, 4.865, 16.748], [1.008, 9.347, 16.8], [-3.539, 6.343, 16.813], [1.051, 3.343, 16.728], [1.042, 6.368, 16.772], [1.028, 7.865, 19.051], [-3.594, 4.835, 19.05], [1.004, 1.812, 19.033], [1.082, 4.756, 18.992], [-1.228, 9.296, 18.759], [3.298, 6.449, 18.97], [-1.282, 3.375, 18.944], [-1.238, 6.278, 18.787]]}, "structure_relaxed_in_r2scan": {"lattice_angstrom": [[4.557, 6.128, 0.0], [-4.557, 6.128, 0.0], [-0.058, -2.958, 35.879]], "species": ["Zn", "Zn", "Zn", "Ag", "Ag", "Zn", "Ag", "Ag", "Ag", "Zn", "Ag", "Zn", "Zn", "Ag", "Zn", "O", "O", "O", "Ga", "Ga", "Ga", "O", "O", "O", "Ga", "Ga", "Ga", "O", "O", "O", "O", "O", "O", "Ga", "Ga", "Ga", "O", "O", "O", "Ga", "Ga", "Ga", "O", "O", "O", "O", "O", "O", "Ga", "Ga", "Ga", "O", "O", "O", "Ga", "Ga", "Ga", "O", "O", "O", "O", "O", "O", "Ga", "Ga", "Ga", "O", "O", "O", "Ga", "Ga", "Ga", "O", "O", "O", "O", "O", "O", "Ga", "Ga", "Ga", "O", "O", "O", "Ga", "Ga", "Ga", "O", "O", "O", "O", "O", "O", "Ga", "Ga", "Ga", "O", "O", "O", "Ga", "Ga", "Ga", "O", "O", "O", "O", "O", "O", "Ga", "Ga", "Ga", "O", "O", "O", "Ga", "Ga", "Ga", "O", "O", "O", "O", "O", "O", "Ga", "Ga", "Ga", "O", "O", "O", "Ga", "Ga", "Ga", "O", "O", "O", "Zn", "Zn", "Zn", "Zn", "Zn", "Ag", "Ag", "Ag", "Ag", "Ag", "Zn", "Zn", "Zn", "Ag", "Zn", "Zn", "Zn", "Zn", "Ag", "Ag", "Ag", "Ag", "Zn", "Zn", "Zn", "Zn", "Ag", "Ag", "Ag", "Ag"], "cartesian_positions_angstrom": [[2.949, 7.573, -14.834], [3.032, 4.624, -14.83], [-1.626, 4.97, -14.356], [0.8, 9.189, -14.842], [-3.9, 6.26, -14.631], [-1.608, 7.85, -14.501], [0.572, 3.22, -14.662], [0.723, 6.173, -14.355], [-1.658, 2.939, -12.732], [2.985, 6.237, -12.563], [2.4, 3.548, -12.542], [-2.83, 7.078, -12.388], [0.001, 7.814, -12.303], [0.551, 10.568, -12.411], [0.09, 4.776, -11.994], [0.002, 6.412, -10.821], [-3.033, 6.299, -10.687], [3.038, 6.337, -10.678], [-1.494, 3.358, -10.193], [1.513, 3.372, -10.156], [-0.014, 9.51, -10.131], [1.525, 8.515, -9.78], [0.015, 2.359, -9.745], [-1.522, 8.494, -9.735], [-1.527, 6.59, -9.482], [-0.003, 0.468, -9.506], [1.541, 6.612, -9.5], [-1.496, 4.709, -8.856], [1.506, 4.724, -8.83], [-0.003, 10.842, -8.816], [0.004, 6.759, -8.123], [-3.03, 6.742, -8.081], [3.036, 6.754, -8.082], [0.006, 4.862, -7.424], [-3.038, 4.869, -7.408], [3.036, 4.877, -7.404], [1.519, 9.092, -7.077], [0.004, 2.964, -7.062], [-1.52, 9.097, -7.064], [-0.001, 8.095, -6.803], [-3.036, 8.092, -6.793], [3.041, 8.099, -6.793], [-1.512, 5.214, -6.262], [0.001, 11.35, -6.252], [1.515, 5.226, -6.254], [3.038, 7.624, -5.021], [0.0, 7.622, -5.028], [-3.037, 7.618, -5.02], [-1.519, 4.751, -4.484], [0.0, 10.878, -4.484], [1.519, 4.751, -4.484], [-1.519, 9.885, -4.196], [0.0, 3.757, -4.196], [1.519, 9.885, -4.196], [-1.519, 7.976, -3.866], [0.0, 1.848, -3.866], [1.519, 7.976, -3.866], [-1.519, 6.085, -3.178], [0.0, 12.213, -3.178], [1.519, 6.085, -3.178], [3.038, 8.141, -2.462], [0.0, 8.141, -2.462], [-3.038, 8.141, -2.462], [3.038, 6.251, -1.775], [0.0, 6.251, -1.775], [-3.038, 6.251, -1.775], [3.038, 4.341, -1.445], [0.0, 4.341, -1.445], [-3.038, 4.341, -1.445], [-1.519, 3.348, -1.156], [0.0, 9.476, -1.156], [1.519, 3.348, -1.156], [-1.519, 6.604, -0.616], [0.0, 0.476, -0.616], [1.519, 6.604, -0.616], [-1.519, 2.88, 0.616], [0.0, 9.008, 0.616], [1.519, 2.88, 0.616], [-1.519, 6.136, 1.156], [0.0, 0.008, 1.156], [1.519, 6.136, 1.156], [3.038, 5.143, 1.445], [0.0, 5.143, 1.445], [-3.038, 5.143, 1.445], [-1.519, 9.361, 1.775], [0.0, 3.233, 1.775], [1.519, 9.361, 1.775], [-1.519, 7.471, 2.462], [0.0, 1.343, 2.462], [1.519, 7.471, 2.462], [-1.519, 3.399, 3.178], [0.0, 9.527, 3.178], [1.519, 3.399, 3.178], [3.038, 7.636, 3.866], [0.0, 7.636, 3.866], [-3.038, 7.636, 3.866], [3.038, 5.727, 4.196], [0.0, 5.727, 4.196], [-3.038, 5.727, 4.196], [-1.519, 4.734, 4.484], [0.0, 10.861, 4.484], [1.519, 4.734, 4.484], [-1.516, 7.99, 5.039], [-0.003, 1.854, 5.024], [1.522, 7.984, 5.031], [-1.514, 4.253, 6.244], [-0.003, 10.42, 6.277], [1.534, 4.272, 6.26], [0.003, 1.366, 6.783], [1.523, 7.508, 6.796], [-1.512, 7.535, 6.819], [-3.029, 6.531, 7.087], [0.004, 6.535, 7.106], [3.04, 6.528, 7.154], [-3.028, 4.634, 7.406], [0.012, 4.623, 7.394], [3.038, 4.609, 7.451], [0.011, 2.71, 8.076], [1.519, 8.858, 8.093], [-1.502, 8.859, 8.147], [-1.503, 4.796, 8.754], [1.515, 4.756, 8.826], [0.019, 10.897, 8.892], [-1.504, 2.908, 9.349], [0.033, 9.03, 9.571], [1.521, 2.859, 9.534], [-2.991, 7.101, 9.836], [3.028, 7.134, 9.954], [0.01, 7.148, 9.902], [0.048, 12.212, 10.255], [-1.485, 6.047, 10.207], [1.487, 6.05, 10.22], [-0.056, 3.111, 10.685], [1.64, 9.253, 10.729], [-1.527, 9.321, 10.806], [3.118, 8.102, 11.911], [-0.019, 4.673, 11.927], [-2.624, 4.558, 12.021], [2.563, 4.849, 12.164], [-1.371, 8.265, 12.42], [-4.385, 6.224, 12.787], [-1.508, 6.18, 13.94], [0.679, 7.96, 14.212], [-1.159, 3.198, 14.186], [-1.381, 9.866, 14.51], [0.871, 4.99, 14.352], [1.178, 1.897, 14.393], [1.101, 10.65, 14.529], [3.028, 6.59, 14.827], [-1.292, 1.99, 16.94], [-1.353, 4.787, 16.48], [-1.35, 7.814, 16.42], [3.238, 4.916, 16.924], [0.873, 9.39, 16.773], [-3.63, 6.368, 16.623], [1.014, 3.34, 16.594], [0.916, 6.358, 16.736], [0.932, 7.93, 18.966], [-3.716, 4.867, 18.968], [0.895, 1.815, 18.918], [0.997, 4.651, 18.926], [-1.339, 9.249, 18.859], [3.141, 6.499, 19.118], [-1.411, 3.411, 19.173], [-1.312, 6.281, 18.813]]}}, {"contact_face": "(110)", "contact_strains_percent": [5.6, -5.2], "area_angstrom2": 55.9, "formula": "Ag19Ga48O72Zn26", "electron_barrier_eV": 0.81, "hole_barrier_eV": 3.38, "interface_energy_J_per_m2": 1.02, "rough_electron_barriers_at_the_semiconductors_upper_and_lower_faces_from_the_field_in_its_middle_eV": [0.69, 0.93], "k_mesh": [4, 4, 1], "largest_force_eV_per_angstrom": 0.076, "relaxation_settled": true, "thickest_mixed_layer_angstrom": 0.0, "contact_atoms": 45, "contact_atoms_over_3.6_angstrom_from_the_semiconductors": 30, "structure_from_the_learned_potential": {"lattice_angstrom": [[-1.519, 6.128, 0.0], [-9.115, 0.0, 0.0], [4.682, -1.324, 35.515]], "species": ["Zn", "Ag", "Zn", "Zn", "Zn", "Ag", "Ag", "Ag", "Ag", "Ag", "Zn", "Zn", "Zn", "Zn", "Zn", "O", "O", "O", "Ga", "Ga", "Ga", "O", "O", "O", "Ga", "Ga", "Ga", "O", "O", "O", "O", "O", "O", "Ga", "Ga", "Ga", "O", "O", "O", "Ga", "Ga", "Ga", "O", "O", "O", "O", "O", "O", "Ga", "Ga", "Ga", "O", "O", "O", "Ga", "Ga", "Ga", "O", "O", "O", "O", "O", "O", "Ga", "Ga", "Ga", "O", "O", "O", "Ga", "Ga", "Ga", "O", "O", "O", "O", "O", "O", "Ga", "Ga", "Ga", "O", "O", "O", "Ga", "Ga", "Ga", "O", "O", "O", "O", "O", "O", "Ga", "Ga", "Ga", "O", "O", "O", "Ga", "Ga", "Ga", "O", "O", "O", "O", "O", "O", "Ga", "Ga", "Ga", "O", "O", "O", "Ga", "Ga", "Ga", "O", "O", "O", "O", "O", "O", "Ga", "Ga", "Ga", "O", "O", "O", "Ga", "Ga", "Ga", "O", "O", "O", "Zn", "Zn", "Zn", "Zn", "Zn", "Zn", "Ag", "Ag", "Ag", "Ag", "Ag", "Zn", "Zn", "Zn", "Zn", "Zn", "Zn", "Zn", "Ag", "Ag", "Ag", "Ag", "Zn", "Zn", "Zn", "Zn", "Ag", "Ag", "Ag", "Ag"], "cartesian_positions_angstrom": [[-8.313, 2.971, -14.905], [-6.283, 4.84, -15.126], [-3.83, 5.067, -14.253], [-8.813, 5.463, -14.465], [-3.247, 1.265, -14.484], [-5.997, 1.683, -14.638], [-1.926, 6.872, -14.17], [-1.66, 3.489, -13.972], [-7.133, 3.823, -12.688], [-4.442, 3.01, -12.814], [-6.2, 6.37, -12.586], [-7.527, 1.279, -12.445], [-2.083, 1.457, -12.164], [-9.375, 4.719, -11.94], [-2.813, 4.77, -11.904], [-7.619, 0.243, -10.773], [-1.533, 0.208, -10.758], [-4.571, 0.1, -10.699], [-7.578, 3.389, -10.202], [-4.537, 3.356, -10.254], [-1.488, 3.426, -10.107], [-9.108, 2.366, -9.83], [-6.058, 2.371, -9.816], [-2.979, 2.294, -9.962], [-6.064, 0.463, -9.518], [-3.075, 0.409, -9.479], [-9.118, 0.505, -9.458], [-7.617, 4.703, -8.849], [-4.533, 4.659, -8.872], [-1.524, 4.745, -8.79], [-7.587, 0.632, -8.122], [-1.532, 0.619, -8.117], [-4.548, 0.605, -8.108], [-9.112, 4.861, -7.399], [-6.082, 4.834, -7.421], [-3.04, 4.849, -7.4], [-9.122, 2.945, -7.104], [-6.076, 2.94, -7.103], [-3.037, 2.932, -7.148], [-7.598, 1.96, -6.794], [-1.522, 1.951, -6.791], [-4.556, 1.951, -6.798], [-1.522, 5.223, -6.258], [-7.593, 5.218, -6.268], [-4.561, 5.205, -6.275], [-7.597, 1.48, -5.032], [-4.554, 1.481, -5.034], [-1.522, 1.479, -5.03], [-1.519, 4.751, -4.484], [-7.596, 4.751, -4.484], [-4.557, 4.751, -4.484], [-9.115, 3.757, -4.196], [-6.076, 3.757, -4.196], [-3.038, 3.757, -4.196], [-9.115, 1.848, -3.866], [-6.076, 1.848, -3.866], [-3.038, 1.848, -3.866], [-1.519, 6.085, -3.178], [-7.596, 6.085, -3.178], [-4.557, 6.085, -3.178], [-7.596, 2.013, -2.462], [-4.557, 2.013, -2.462], [-1.519, 2.013, -2.462], [-7.596, 0.123, -1.775], [-4.557, 0.123, -1.775], [-1.519, 0.123, -1.775], [-9.115, 4.341, -1.445], [-6.076, 4.341, -1.445], [-3.038, 4.341, -1.445], [-7.596, 3.348, -1.156], [-4.557, 3.348, -1.156], [-1.519, 3.348, -1.156], [-9.115, 0.476, -0.616], [-6.076, 0.476, -0.616], [-3.038, 0.476, -0.616], [-7.596, 2.88, 0.616], [-4.557, 2.88, 0.616], [-1.519, 2.88, 0.616], [-9.115, 0.008, 1.156], [-6.076, 0.008, 1.156], [-3.038, 0.008, 1.156], [-9.115, 5.143, 1.445], [-6.076, 5.143, 1.445], [-3.038, 5.143, 1.445], [-9.115, 3.233, 1.775], [-6.076, 3.233, 1.775], [-3.038, 3.233, 1.775], [-9.115, 1.343, 2.462], [-6.076, 1.343, 2.462], [-3.038, 1.343, 2.462], [-7.596, 3.399, 3.178], [-4.557, 3.399, 3.178], [-1.519, 3.399, 3.178], [-7.596, 1.509, 3.866], [-4.557, 1.509, 3.866], [-1.519, 1.509, 3.866], [-9.115, 5.727, 4.196], [-6.076, 5.727, 4.196], [-3.038, 5.727, 4.196], [-7.596, 4.734, 4.484], [-4.557, 4.734, 4.484], [-1.519, 4.734, 4.484], [-9.118, 1.869, 5.038], [-6.077, 1.881, 5.031], [-3.033, 1.881, 5.028], [-7.606, 4.269, 6.269], [-4.554, 4.262, 6.259], [-1.513, 4.302, 6.284], [-3.037, 1.405, 6.784], [-6.072, 1.399, 6.79], [-9.115, 1.4, 6.801], [-4.552, 0.408, 7.083], [-7.592, 0.425, 7.125], [-1.524, 0.436, 7.182], [-6.086, 4.623, 7.394], [-3.036, 4.646, 7.406], [-9.106, 4.658, 7.438], [-6.098, 2.725, 8.119], [-9.129, 2.742, 8.114], [-3.013, 2.736, 8.105], [-4.553, 4.753, 8.777], [-7.583, 4.772, 8.847], [-1.551, 4.843, 8.892], [-4.561, 2.861, 9.441], [-1.486, 2.958, 9.447], [-7.609, 2.865, 9.529], [-4.579, 1.003, 9.77], [-7.634, 0.964, 9.905], [-1.579, 1.065, 10.11], [-4.62, 6.067, 10.092], [-7.607, 6.095, 10.193], [-1.538, 6.078, 10.365], [-9.108, 3.232, 10.68], [-6.044, 3.122, 10.76], [-3.039, 3.16, 10.708], [-5.929, 4.868, 11.874], [-3.409, 4.63, 11.914], [-2.248, 1.914, 12.021], [-5.937, 2.23, 12.496], [-8.938, 3.493, 12.538], [-7.991, 5.874, 12.73], [-10.612, 5.845, 12.986], [-2.753, 0.022, 13.846], [-3.771, 3.091, 14.157], [-6.417, 4.195, 14.36], [-7.683, 1.659, 14.426], [-1.188, 2.344, 14.277], [-5.169, 0.792, 14.642], [-9.005, 4.895, 14.939], [-7.557, 0.532, 17.06], [-8.386, 2.99, 16.68], [-3.248, 1.333, 16.316], [-4.292, 4.772, 16.253], [-0.712, 0.304, 15.856], [-1.793, 3.714, 16.427], [-5.756, 2.483, 16.622], [-6.799, 5.359, 16.889], [-2.105, 5.47, 18.482], [-1.483, 1.755, 18.219], [-5.699, 0.927, 19.04], [-6.247, 3.648, 19.162], [-3.241, -0.258, 18.8], [-3.724, 3.169, 18.42], [-8.26, 1.85, 19.332], [-8.716, 4.672, 18.791]]}, "structure_relaxed_in_r2scan": {"lattice_angstrom": [[-1.519, 6.128, 0.0], [-9.115, 0.0, 0.0], [4.499, -1.204, 35.327]], "species": ["Zn", "Ag", "Zn", "Zn", "Zn", "Ag", "Ag", "Ag", "Ag", "Ag", "Zn", "Zn", "Zn", "Zn", "Zn", "O", "O", "O", "Ga", "Ga", "Ga", "O", "O", "O", "Ga", "Ga", "Ga", "O", "O", "O", "O", "O", "O", "Ga", "Ga", "Ga", "O", "O", "O", "Ga", "Ga", "Ga", "O", "O", "O", "O", "O", "O", "Ga", "Ga", "Ga", "O", "O", "O", "Ga", "Ga", "Ga", "O", "O", "O", "O", "O", "O", "Ga", "Ga", "Ga", "O", "O", "O", "Ga", "Ga", "Ga", "O", "O", "O", "O", "O", "O", "Ga", "Ga", "Ga", "O", "O", "O", "Ga", "Ga", "Ga", "O", "O", "O", "O", "O", "O", "Ga", "Ga", "Ga", "O", "O", "O", "Ga", "Ga", "Ga", "O", "O", "O", "O", "O", "O", "Ga", "Ga", "Ga", "O", "O", "O", "Ga", "Ga", "Ga", "O", "O", "O", "O", "O", "O", "Ga", "Ga", "Ga", "O", "O", "O", "Ga", "Ga", "Ga", "O", "O", "O", "Zn", "Zn", "Zn", "Zn", "Zn", "Zn", "Ag", "Ag", "Ag", "Ag", "Ag", "Zn", "Zn", "Zn", "Zn", "Zn", "Zn", "Zn", "Ag", "Ag", "Ag", "Ag", "Zn", "Zn", "Zn", "Zn", "Ag", "Ag", "Ag", "Ag"], "cartesian_positions_angstrom": [[-8.235, 2.936, -14.839], [-6.194, 4.879, -15.032], [-3.676, 5.03, -14.333], [-8.754, 5.409, -14.401], [-3.206, 1.163, -14.509], [-5.939, 1.659, -14.576], [-1.825, 6.824, -14.16], [-1.591, 3.416, -13.982], [-7.025, 3.827, -12.636], [-4.347, 3.002, -12.835], [-6.216, 6.448, -12.566], [-7.507, 1.269, -12.435], [-2.013, 1.329, -12.301], [-9.321, 4.686, -11.925], [-2.764, 4.77, -11.916], [-7.626, 0.242, -10.747], [-1.547, 0.22, -10.75], [-4.587, 0.125, -10.681], [-7.61, 3.394, -10.195], [-4.566, 3.382, -10.272], [-1.505, 3.408, -10.121], [-9.13, 2.363, -9.782], [-6.078, 2.387, -9.802], [-3.017, 2.337, -9.891], [-6.076, 0.479, -9.507], [-3.087, 0.442, -9.488], [-9.128, 0.501, -9.458], [-7.626, 4.712, -8.821], [-4.552, 4.686, -8.857], [-1.533, 4.743, -8.788], [-7.598, 0.641, -8.105], [-1.541, 0.631, -8.108], [-4.561, 0.623, -8.095], [-9.117, 4.877, -7.403], [-6.086, 4.854, -7.431], [-3.05, 4.865, -7.415], [-9.127, 2.963, -7.075], [-6.082, 2.959, -7.079], [-3.043, 2.953, -7.11], [-7.604, 1.976, -6.795], [-1.527, 1.965, -6.795], [-4.563, 1.968, -6.8], [-1.528, 5.229, -6.251], [-7.596, 5.221, -6.256], [-4.565, 5.208, -6.265], [-7.597, 1.496, -5.025], [-4.556, 1.498, -5.027], [-1.523, 1.494, -5.025], [-1.519, 4.751, -4.484], [-7.596, 4.751, -4.484], [-4.557, 4.751, -4.484], [-9.115, 3.757, -4.196], [-6.076, 3.757, -4.196], [-3.038, 3.757, -4.196], [-9.115, 1.848, -3.866], [-6.076, 1.848, -3.866], [-3.038, 1.848, -3.866], [-1.519, 6.085, -3.178], [-7.596, 6.085, -3.178], [-4.557, 6.085, -3.178], [-7.596, 2.013, -2.462], [-4.557, 2.013, -2.462], [-1.519, 2.013, -2.462], [-7.596, 0.123, -1.775], [-4.557, 0.123, -1.775], [-1.519, 0.123, -1.775], [-9.115, 4.341, -1.445], [-6.076, 4.341, -1.445], [-3.038, 4.341, -1.445], [-7.596, 3.348, -1.156], [-4.557, 3.348, -1.156], [-1.519, 3.348, -1.156], [-9.115, 0.476, -0.616], [-6.076, 0.476, -0.616], [-3.038, 0.476, -0.616], [-7.596, 2.88, 0.616], [-4.557, 2.88, 0.616], [-1.519, 2.88, 0.616], [-9.115, 0.008, 1.156], [-6.076, 0.008, 1.156], [-3.038, 0.008, 1.156], [-9.115, 5.143, 1.445], [-6.076, 5.143, 1.445], [-3.038, 5.143, 1.445], [-9.115, 3.233, 1.775], [-6.076, 3.233, 1.775], [-3.038, 3.233, 1.775], [-9.115, 1.343, 2.462], [-6.076, 1.343, 2.462], [-3.038, 1.343, 2.462], [-7.596, 3.399, 3.178], [-4.557, 3.399, 3.178], [-1.519, 3.399, 3.178], [-7.596, 1.509, 3.866], [-4.557, 1.509, 3.866], [-1.519, 1.509, 3.866], [-9.115, 5.727, 4.196], [-6.076, 5.727, 4.196], [-3.038, 5.727, 4.196], [-7.596, 4.734, 4.484], [-4.557, 4.734, 4.484], [-1.519, 4.734, 4.484], [-9.118, 1.85, 5.034], [-6.077, 1.864, 5.024], [-3.032, 1.862, 5.023], [-7.605, 4.267, 6.259], [-4.549, 4.259, 6.251], [-1.508, 4.298, 6.273], [-3.033, 1.389, 6.787], [-6.069, 1.382, 6.791], [-9.112, 1.385, 6.806], [-4.548, 0.392, 7.059], [-7.588, 0.409, 7.105], [-1.52, 0.419, 7.164], [-6.084, 4.61, 7.403], [-3.026, 4.628, 7.42], [-9.104, 4.642, 7.453], [-6.089, 2.712, 8.104], [-9.122, 2.725, 8.107], [-3.006, 2.722, 8.093], [-4.543, 4.752, 8.77], [-7.572, 4.764, 8.828], [-1.534, 4.819, 8.877], [-4.546, 2.851, 9.43], [-1.467, 2.938, 9.467], [-7.597, 2.842, 9.524], [-4.57, 0.992, 9.743], [-7.631, 0.936, 9.89], [-1.566, 1.05, 10.121], [-4.618, 6.064, 10.12], [-7.596, 6.08, 10.208], [-1.526, 6.043, 10.406], [-9.078, 3.214, 10.674], [-6.024, 3.102, 10.734], [-3.034, 3.14, 10.684], [-5.95, 4.838, 11.846], [-3.438, 4.598, 11.907], [-2.25, 1.952, 12.084], [-5.857, 2.205, 12.495], [-8.776, 3.381, 12.552], [-8.012, 5.85, 12.705], [-10.59, 5.611, 13.02], [-2.762, 0.025, 13.84], [-3.74, 3.067, 14.126], [-6.472, 4.149, 14.27], [-7.7, 1.577, 14.31], [-1.129, 2.409, 14.301], [-5.157, 0.772, 14.586], [-8.961, 4.981, 15.009], [-7.537, 0.615, 16.929], [-8.378, 2.973, 16.505], [-3.255, 1.383, 16.321], [-4.29, 4.826, 16.189], [-0.736, 0.349, 15.827], [-1.795, 3.772, 16.427], [-5.73, 2.539, 16.493], [-6.806, 5.376, 16.774], [-2.172, 5.61, 18.397], [-1.588, 1.86, 18.25], [-5.774, 0.938, 18.916], [-6.34, 3.713, 19.022], [-3.326, -0.196, 18.715], [-3.793, 3.279, 18.347], [-8.316, 1.884, 19.178], [-8.858, 4.665, 18.541]]}}], "notes_on_the_results": {"notes": ["the search could add or remove atoms at the chemical potentials given, as if from a reservoir, and the interface energy includes what that gained; had the two crystals been their only source, with pure elements left over, the same cells would give 1.21 J/m², or less if those elements reacted in turn", "the valence edge is the highest level on the k-mesh, without spin–orbit coupling, so the gap and the hole barrier may be a little over this method's converged values"]}, "run_times": ["structure search with the learned potential PET-MAD, 4 runs (165 to 237 atoms): 693 to 1,125 s each on 16 vCPUs (AMD EPYC).", "r²SCAN relaxation, 4 runs (165 to 237 atoms): 486 to 988 s each on 16 vCPUs (Intel Xeon).", "r²SCAN single point (232 atoms): 1,818 s on 16 vCPUs (Intel Xeon).", "r²SCAN single point, 3 runs (165 to 237 atoms): 238 to 476 s each on 16 vCPUs (Intel Xeon)."]}